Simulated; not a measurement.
{"formula": "Nb3Se5Cl7", "space_group": "P2_1/m", "property": "relaxed structure and ground state", "method": {"name": "rev-vdW-DF2", "program": "VASP 6.6.1", "in_general": "The crystal is relaxed with density functional theory in VASP, a plane-wave PAW code, using rev-vdW-DF2, a nonlocal van der Waals functional, with spin. DFT starts from a learned potential's guess (PET-MAD or PET-OMat) where that lies near the starting structure, and from the starting structure too where the guess goes far. A few collinear magnetic orders are tried wherever a moment survives, and the relaxation keeps the starting symmetry unless such an order lowers it. All this is at 0 K, for perfectly ordered crystals, without zero-point energy, spin–orbit coupling or a Hubbard U. VASP gives the energies, forces and stresses, and our own optimiser moves the atoms and the cell, with the stress corrected for the finite cutoff."}, "values": {"volume_Å3_per_atom": 24.78, "density_g_per_cm3": 4.12, "formation_energy_eV_per_atom": -1.108, "band_gap_eV": 0.86, "least_direct_gap_eV": 0.91, "magnetic_order": "none"}, "structure": {"cell": {"a": 7.606, "b": 12.656, "c": 8.076, "beta": 107.01}, "sites": [["Nb", "2e", 0.0956, 0.25, 0.0168], ["Nb", "4f", 0.4769, 0.1104, 0.4399], ["Se", "2e", 0.0713, 0.25, 0.7283], ["Se", "4f", 0.2097, 0.5303, 0.369], ["Se", "4f", 0.3119, 0.0263, 0.6555], ["Cl", "2e", 0.209, 0.25, 0.3701], ["Cl", "2e", 0.5543, 0.25, 0.6841], ["Cl", "2e", 0.6776, 0.25, 0.3527], ["Cl", "4f", 0.1098, 0.6165, 0.964], ["Cl", "4f", 0.3537, 0.117, 0.0971]], "relaxed_in": "rev-vdW-DF2", "starting_structure": "a measured one from the Crystallography Open Database", "before_relaxation": {"space_group": "P2_1/m", "cell": {"a": 7.599, "b": 12.675, "c": 8.051, "beta": 106.27}, "sites": [["Nb", "2e", 0.0939, 0.25, 0.0223], ["Nb", "4f", 0.4767, 0.11, 0.4392], ["Se", "2e", 0.0697, 0.25, 0.7369], ["Se", "4f", 0.213, 0.5303, 0.3756], ["Se", "4f", 0.315, 0.0265, 0.657], ["Cl", "2e", 0.2108, 0.25, 0.375], ["Cl", "2e", 0.5545, 0.25, 0.6819], ["Cl", "2e", 0.6762, 0.25, 0.3532], ["Cl", "4f", 0.1094, 0.6164, 0.9596], ["Cl", "4f", 0.354, 0.1182, 0.0983]]}}, "measured": ["Measured at an unlisted temperature: a = 7.599 Å, b = 12.675 Å, c = 8.051 Å and β = 106.27° (Rijnsdorp and Jellinek, Journal of Solid State Chemistry 28, 149, 1979; COD 1525157). The relaxed volume is 0.1% smaller. In the measured cell, the relaxed fractional coordinates put every atom within 0.08 Å of its measured place."], "notes_on_the_results": {"notes": ["Relaxed Nb₃Se₅Cl₇: space group P2_1/m, 30 atoms in the primitive cell, 24.78 Å³ per atom, 4.12 g/cm³", "Neighbours: Nb1 has 1 Se at 2.28 Å and 5 Cl (2 at 2.34, 2 at 2.52 and 1 at 2.73 Å) [NbSeCl₅ octahedron, uneven bonds, angles 75 to 102°]. Nb2 has 4 Cl at 2.56 to 2.65 Å, 4 Se (2 at 2.63, 1 at 2.64 and 1 at 2.65 Å) and 1 Nb at 2.95 Å. Se1 has 1 Nb at 2.28 Å. Se2 and Se3 have 1 Se at 2.33 Å and 2 Nb at 2.63 to 2.65 Å. Cl1 has 3 Nb (2 at 2.63 and 1 at 2.73 Å). Cl2, Cl3 and Cl5 have 2 Nb at 2.52 to 2.65 Å (86 to 107° apart). Cl4 has 1 Nb at 2.34 Å.", "The strongest bonds, judged by their lengths, form chains, and the shortest contact between those is Se–Cl at 3.32 Å.", "Formation energy: −1.108 eV per atom, from bcc Nb (space group Im-3m), trigonal Se (space group P3_121) and Cl₂ molecules.", "Magnetism: no moments. No lower state came from starting with parallel or opposed spins.", "Band gap (rev-vdW-DF2): 0.86 eV, indirect, from the zone-boundary point k = (0.5, 0, 0) to the zone-boundary point k = (0, 0, 0.5). The least direct gap is 0.91 eV, at the zone-boundary point k = (0.5, 0, 0). Here k is in the reciprocal axes of the conventional cell."]}, "run_times": {"this_calculation": ["VASP, rev-vdW-DF2 single point, 4 runs (30 atoms): from 2.8 min (12 k-points, light settings) to 9.1 min (32 k-points) on 32 vCPUs, summing to 21 min.", "The learned potential PET-OMat, finite-difference Hessian to precondition DFT's relaxation, 3 runs (30 atoms): 11 to 16 s each on 4 vCPUs (Intel Xeon), summing to 39 s.", "VASP, rev-vdW-DF2 relaxation, 3 runs (30 atoms): from 12 min (12 k-points, 3 steps) to 15 min (32 k-points, 3 steps) on 32 vCPUs (AMD EPYC), summing to 41 min.", "VASP, rev-vdW-DF2 single point with band energies (30 atoms, 32 k-points, bands at 152 k-points): 23 min on 32 vCPUs (AMD EPYC).", "Together these used 45 vCPU-hours."]}}